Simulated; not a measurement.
{"formula": "V2MoO8", "space_group": "C2/m", "property": "point defect", "of": {"defect": "Mo vacancy"}, "method": {"name": "r²SCAN supercell at one k-point, searched from several starting structures in PBEsol, corrected for its size, and set against HSE06's band edges", "program": "VASP 6.6.1, with our DFT code for the band edges and the permittivity, and pydefect 0.10.1 for the correction", "known_error": "This sort of defect wasn't checked systematically, but donors' levels deeper than 0.1 eV were 0.4 eV from measured ones on average, and anion vacancies' 0.6 eV; formation energies were 0.5 eV off for Schottky and Frenkel pairs, nearly all in halides, and a like calculation of neutral oxygen vacancies was 0.8 eV off."}, "notes": ["Charges from +4 to −6 were calculated, in a supercell of 99 atoms whose images lie 11.1 Å apart. There, at one mean-value k-point, away from Γ, VASP relaxed 77 defect structures with PBEsol, and then, with r²SCAN, the best at each charge that the defect held. A relaxation stops, often at its first step in the second functional, once it is predicted to gain under 4 meV more in the first or 8 meV in the second, and that gain is counted. One that runs out of steps may have up to 50 meV left. The size correction (after Kumagai and Oba) uses a static permittivity taken as over 200. In our DFT code's perturbation theory with r²SCAN a polar vibration is imaginary, at 492i cm⁻¹, so the crystal has no static permittivity of its own, and that vibration is taken as real and very soft.", "Only the nearest neighbours are listed, so longer bonds may be left out.", "The remaining notes are on the crystal's structure and ground state.", "A real form can lie above another if it is made at high pressure or temperature. DFT can also misrank two forms, as r²SCAN puts rutile above anatase, and hcp Co above bcc."], "caution": "Some of these results are doubtful; see the notes after them.", "values": {"stable_charges": null, "transition_levels": null, "formation_energy_with_fermi_level_at_valence_band_top_eV": null, "formation_energy_with_fermi_level_in_mid_gap_eV": null}, "structure": {"cell": {"a": 19.188, "b": 3.71, "c": 3.857, "beta": 90.21}, "sites": [["V", "4i", 0.1896, 0, 0.0909], ["Mo", "2a", 0, 0, 0], ["O", "2b", 0, 0.5, 0], ["O", "2c", 0, 0, 0.5], ["O", "4i", 0.0987, 0, 0.0044], ["O", "4i", 0.189, 0, 0.5025], ["O", "4i", 0.2913, 0, 0.9935]], "relaxed_in": "r²SCAN", "starting_structure": "a calculated one from the Materials Project"}, "ground_state": {"method": "r²SCAN", "program": "our DFT code", "energy_above_hull_meV_per_atom": 74, "magnetic_order": "none"}, "notes_on_the_results": {"notes": ["By its imaginary polar vibration the perfect crystal would distort at 0 K, and these numbers are for the undistorted form.", "In our DFT code's perturbation theory with r²SCAN a polar vibration at Γ is imaginary, at 492i cm⁻¹, so the crystal would distort, unless zero-point motion or heat holds it. The numbers below are for its undistorted form, and may include some of that distortion's gain. Any correction for the cell's size uses a stand-in for its permittivity. So they are printed only as calculated, and, whatever is said below, none counts as a value.", "The band edges are HSE06's, by our DFT code, 0.8 eV apart. Aligned by the mean electrostatic potential, HSE06's valence-band top lies 0.67 eV below r²SCAN's, and its conduction-band bottom 0.05 eV above r²SCAN's, whose gap is 0.11 eV with the supercell's settings. Unless it is said below, a deep level stays put while those edges move, so its depth changes by that edge's shift.", "The defect's levels aren't settled, since the perfect crystal itself gains by the distortion that the defect sets off.", "What follows is what came out all the same, and none of it is settled. Started from the distortion around one of the defect's states, the perfect supercell falls by 2.50 eV in PBEsol, and each state's energy may hold a gain of that kind. As the Fermi level rises through the gap, the defect's charge goes from +4 to +3, then +2, then +1, then 0. (+4/+3) lies 0.49 eV above the valence-band top and 0.34 eV below the conduction-band bottom. (+3/+2) isn't settled: at a charge of +2, a further electron may well be held like the one before it, but this method can't show by how much. (+2/+1) isn't settled: at a charge of +2, a further electron may well be held like the one before it, but this method can't show by how much. (+1/0) isn't settled: at a charge of +1, a further electron may well be held like the one before it, but this method can't show by how much. It isn't known whether the defect can turn negative.", "At a charge of +3, with one unpaired electron and 77% of the atoms' spin on two O, one O atom nearby moves 2.4 Å, into the empty site, and then has 2 O at 1.26 to 1.29 Å, while 2 other O atoms move 1.3 to 1.4 Å, and 5 atoms have between them formed 3 O–O bonds of 1.26 to 1.31 Å. At a charge of +4, one O atom nearby moves 2.8 Å, into the empty site, and then has 2 O at 1.27 Å, while 2 other O atoms move 1.5 to 1.7 Å, and 5 atoms have between them formed 3 O–O bonds of 1.28 Å.", "At a charge of +2 it can rearrange, but the best such structure that was found misses being stable by 0.48 eV where it comes nearest: one O atom nearby moves 1.9 Å, and then has 1 O at 1.22 Å, while 2 other O atoms move 1.0 to 1.6 Å, and 4 atoms have between them formed 3 O–O bonds of 1.22 to 1.58 Å.", "Formation energy, not settled: 0.79 eV with the Fermi level in mid-gap (−0.86 eV at the valence-band top and 2.09 eV or less at the conduction-band bottom), under the conditions of growth that favour the defect most, with a chemical potential, counted from the element at 0 K, of −4.98 eV for Mo, in equilibrium with O₂ gas at 1000 K and 1 bar and solid MoO₃ (structure by analogy). Under the conditions that favour it least, it costs 0.39 eV more. Where the energy is below zero, the defect would form until it had moved the Fermi level. These energies put the crystal 74 meV per atom above its competing phases of other formulas, so it is taken as level with them, which narrows the chemical potentials' range or fixes them.", "At a charge of +3 the defect can capture a hole from the valence-band top, which frees 0.49 eV. Its luminescence isn't settled, since its levels aren't, so these numbers are only for information. The atoms then move, by 4.7 amu^½ Å in mass-weighted distance, and give 0.54 eV to phonons, which is more than that, so it gives off no light. Of that relaxation, 0.20 eV is the correction for the cell's size, mostly for the ions' polarisation beyond it. The motion and its forces are only those within the cell. By the forces that set off that motion, the phonons' mean energy is 30 meV, and so the Huang–Rhys factor is 18. The two states' parabolas cross 0.00 eV up, which is the classical barrier to capture without light. Any error in HSE06's gap passes into these energies.", "At a charge of +2 and −4 at least one starting structure didn't settle, or rearranged the whole cell, and is left out. At a charge of −4 or above, the vacancy's holes can bond the anions around it in many ways. So further starting structures brought those anions together, or moved one towards the empty site. The most promising new structures, if any, were also relaxed in r²SCAN, and count where it finds them clearly lower. A still lower one isn't ruled out. Not every starting structure settled in the search for a distortion that traps an electron at a charge of +4, so a lower state at a charge of +3 may have been missed.", "These further numbers aren't settled. By r²SCAN's own states, at +4, +3, +2, +1, 0, −1, −2, −3, −4, −5 and −6, (+1/0) lies 0.38 eV inside the conduction band, (+3/+2) lies 0.47 eV inside the conduction band and (+2/+1) lies 0.67 eV inside the conduction band. At a charge of +3 the search for a trapped electron found one that is bound by 0.05 eV, but its level reached the gap's other edge, where this method can't follow it. The distortion that traps the electron costs 0.32 eV, so that its light would peak at 0.46 eV.", "The remaining notes are on the crystal's structure and ground state.", "Another structure of this formula, one from the Materials Project in space group Cm, lies 48 meV per atom below the crystal.", "In r²SCAN, a gap as narrow as this crystal's is often half the real one, or less."]}, "run_times": {"this_property": ["Our DFT code, r²SCAN single point (11 atoms, 60 k-points): 8 s on 4 vCPUs (AMD EPYC).", "Our DFT code, HSE06 single point with band energies (11 atoms, 100 k-points, bands at 1 k-point): 51 s on 16 vCPUs (AMD EPYC).", "Our DFT code, HSE06 single point (11 atoms, 100 k-points): 34 s on 16 vCPUs (AMD EPYC).", "Our DFT code, r²SCAN single point with band energies (11 atoms, 192 k-points, bands at 4 k-points): 12 s on 4 vCPUs (AMD EPYC).", "Our DFT code, r²SCAN DFPT Γ-point phonons, permittivity and Born charges with their ground state (11 atoms, 160 k-points, 1,080-point k-mesh for the density and further k-points of its own for the field's response): 4.5 min on 16 vCPUs (AMD EPYC).", "pydefect, finite-size charge corrections, 87 runs: 2 to 4 s each on 4 vCPUs, summing to 3.9 min.", "Its runs, timed or not, include those on the perfect crystal, and any on an element, but not those behind its hull of competing phases."]}}